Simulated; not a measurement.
{"formula": "NiIrSn2", "space_group": "P-3m1", "property": "Bader charges", "method": {"name": "r²SCAN, with Bader's analysis of the density", "program": "our DFT code", "known_error": "In our tests on over 100 crystals, our DFT code's and VASP's mean charges of an element differed by 0.01 e in the median, and by about 0.3 e at most, in perchlorates, where our DFT code's match a calculation with all the electrons."}, "notes": ["A Bader charge is not an oxidation state: in a salt it's usually smaller, and in an alloy it also counts how the atoms share the space.", "Our own script averages the atoms' charges, and gives any maximum of the density on a bond between two like atoms of a non-metal or metalloid to those atoms.", "Electrons between the atoms, as in an electride, count as an atom's unless the density has a maximum there.", "The values leave out spin–orbit coupling."], "caution": "The crystal's structure or ground state is in some doubt; see the notes after the results.", "structure": {"cell": {"a": 3.993, "c": 5.304}, "sites": [["Ni", "1a", 0, 0, 0], ["Ir", "1b", 0, 0, 0.5], ["Sn", "2d", "1/3", "2/3", 0.2414]], "relaxed_in": "r²SCAN", "starting_structure": "a calculated one, made by putting other elements into a structure from the Materials Project or the Crystallography Open Database and relaxing it with the learned potential PET-OMat"}, "values": {"mean_charges_e": {"Ni": -0.29, "Ir": -1.07, "Sn": 0.68}, "mean_basin_volumes_Å3": {"Ni": 13.8, "Ir": 22.0, "Sn": 18.7}}, "ground_state": {"method": "r²SCAN", "program": "our DFT code", "energy_above_hull_meV_per_atom": 15, "magnetic_order": "none"}, "notes_on_the_results": {"notes": ["The remaining notes are on the crystal's structure and ground state.", "The crystal lies 15 meV per atom above another structure of this formula, one built by analogy with a form of NiIrGe₂, in space group Pnnm."]}, "run_times": {"this_property": ["Our DFT code, r²SCAN single point with Bader charges (4 atoms, 3,757 k-points): 33 s on 4 vCPUs (AMD EPYC)."]}}